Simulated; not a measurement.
{"formula": "C18H10Br2N2O2S", "space_group": "C2/c", "property": "Bader charges", "method": {"name": "r²SCAN+rVV10, with Bader's analysis of the density", "program": "our DFT code", "known_error": "In our tests on over 100 crystals, our DFT code's and VASP's mean charges of an element differed by 0.01 e in the median, and by about 0.3 e at most, in perchlorates, where our DFT code's match a calculation with all the electrons."}, "notes": ["Sites are numbered by element in the order of the structure's list, and are given only where an element's atoms differ by 0.05 e or more.", "A Bader charge is not an oxidation state: in a salt it's usually smaller, and in an alloy it also counts how the atoms share the space.", "Our own script averages the atoms' charges, and gives any maximum of the density on a bond between two like atoms of a non-metal or metalloid to those atoms.", "The remaining notes are on the crystal's structure and ground state.", "In a crystal of molecules, the gap in r²SCAN+rVV10 was typically 35 to 45% narrower than by G₀W₀ in our tests."], "structure": {"cell": {"a": 22.028, "b": 4.904, "c": 17.46, "beta": 123.81}, "sites": [["C", "8f", 0.0146, 0.1995, 0.4411], ["C", "8f", 0.0255, 0.0719, 0.6933], ["C", "8f", 0.0287, -0.0016, 0.3953], ["C", "8f", 0.0956, 0.0531, 0.2372], ["C", "8f", 0.1021, 0.2615, 0.1846], ["C", "8f", 0.1575, 0.0107, 0.8255], ["C", "8f", 0.168, 0.4087, 0.2245], ["C", "8f", 0.221, 0.133, 0.3595], ["C", "8f", 0.2269, 0.3493, 0.3111], ["H", "8f", 0.0566, 0.2587, 0.5112], ["H", "8f", 0.082, 0.0964, 0.93], ["H", "8f", 0.1555, 0.1751, 0.8651], ["H", "8f", 0.1702, 0.4296, 0.6839], ["H", "8f", 0.2229, 0.0346, 0.6582], ["O", "8f", 0.0632, 0.4514, 0.8202], ["N", "8f", 0.0476, 0.3307, 0.0974], ["S", "4e", 0, 0.6983, 0.25], ["Br", "8f", 0.1943, 0.4619, 0.5245]], "relaxed_in": "r²SCAN+rVV10", "starting_structure": "a measured one from the Crystallography Open Database"}, "values": {"mean_charges_e": {"C": 0.1, "H": 0.09, "O": -1.37, "N": -1.26, "S": 2.66, "Br": -0.06}, "charges_of_unlike_sites_e": {"C1": 0.64, "C2": -0.2, "C3": 0.01, "C4": 0.01, "C5": 0.53, "C6": 0.04, "C7": -0.02, "C8": -0.11, "C9": 0.0}, "mean_basin_volumes_Å3": {"C": 10.1, "H": 6.3, "O": 16.3, "N": 16.6, "S": 6.9, "Br": 35.5}}, "ground_state": {"method": "r²SCAN+rVV10", "program": "our DFT code", "energy_above_hull_meV_per_atom": 338, "magnetic_order": "none"}, "run_times": {"this_property": ["Our DFT code, r²SCAN+rVV10 single point with Bader charges (70 atoms, 54 k-points): 90 s on 16 vCPUs (Intel Xeon)."]}}